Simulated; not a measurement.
{"step": "CCHCCO* → CCHC* + CO*", "face": "Ru(10-11)", "about": "Part of a network of reactions for the thermal atomic layer deposition of Ru on itself. The slab was cut from the crystal at rev-vdW-DF2's lattice (a = 2.711, c = 4.276 Å), and is 6.5 Å thick, with its lowest 50% of atoms held. In rev-vdW-DF2 its surface energy is 10% above that of the lowest face that was tried, (0001). In rev-vdW-DF2's tests of this slab with Cl, CO and an adatom, a finer k-mesh than the energies' moved an energy of adsorption by up to 0.02 eV (1.0%), a wider cell (where the site was the same) by 0.008 eV (0.4%), and more held layers by 0.09 eV (4.8%), where the percentages are of those energies' mean size.", "method": "Plane-wave PAW DFT in our DFT code. rev-vdW-DF2 made the structures and vibrations, from starts that learned potentials proposed, and r²SCAN+rVV10, optB88-vdW and RPBE are single points on those structures. optB88-vdW is close kin to rev-vdW-DF2, so their agreement shows little, and RPBE has no dispersion, so it binds large fragments too weakly. A star marks what is adsorbed. Each fragment is alone in its cell on a clean face, where a film that grows is crowded and rough. Energies are electronic, with no zero-point energy unless they say so. The slab is Ru56, with its lowest 28 atoms held, in a cell of 0.93 nm² by 22.5 Å, with a dipole correction. Its k-mesh is 2×2 shifted for structures and 3×3 for energies, which are extrapolated from a Gaussian smearing of 0.2 eV. Each energy had a search for lower electronic states. rev-vdW-DF2's also tested for a magnet, and the other methods have spin only where it found one. Wavenumbers are with the slab held still, so by the reduced mass the stretch of a bond to one of its atoms is too low, by up to about half where that atom is much the lighter. Reactants and products are each at their lowest found, and apart, from runs that aren't among those timed here. Atoms count as bonded within 1.22 times the sum of their covalent radii plus 0.1 Å, and hollows of different stacking aren't told apart.", "search": "The learned potential PET-MAD began 18 scans and 40 guesses with the bonds half made, and refined the lowest, which it also tried at 24 other places. Another learned potential climbed from 32 copies of the lowest tops. DFT tried 4 of the lowest paths, and a lower one may exist. Moves between sites and conformers are taken to be faster than the step. One calculator jumped between all these structures, which is the likely cause of any warning on its trajectory's energy.", "known_errors": ["Against 15 barriers of small molecules on Ru, Rh, Ir and NiAl, derived from measurements (three are those of functionals that match molecular beams, one of them RPBE), the mean absolute error was 0.41 eV (46% of the mean size) in rev-vdW-DF2, 0.50 (55%) in r²SCAN+rVV10, 0.35 (39%) in optB88-vdW and 0.16 (18%) in RPBE. On average rev-vdW-DF2 put the 7 from the gas 0.56 eV (77%) too low, the 5 splittings on the surface 0.29 eV (31%) too low and the 3 recombinations 0.28 eV (22%) too high. In rev-vdW-DF2, 29 differences between them of over 0.2 eV (0.87 on average) were 58% off, and 86% had the right sign. So rev-vdW-DF2 missed our pass mark (0.2 eV and 25%, with differences under 50% off and 85% right in sign). RPBE met it. Trends between faces are barely tested. No measured case had a halogen, a precursor or a large ligand, or was on Mo or a silicide.", "A random 162 steps were searched again on PET-MAD alone, about three times as hard and from another seed. In rev-vdW-DF2 its top was over 0.1 eV lower (about 14% of a typical barrier) in 24, and that much higher in 11. Only 10 of the lower ones were converged saddles that lead to the products, and those were at most 0.5 eV lower.", "As a test of the program alone, VASP made r²SCAN+rVV10 single points on the same structures for 1099 steps of smaller fragments without spin. Its barriers differed from our DFT code's by a mean 0.004 eV (0.6% of their mean size), and by at most 0.03."], "outcome": "The top is a saddle that was converged on DFT's forces, with a negative curvature along its mode. DFT relaxations from its two sides gave the structures before and after it. Those could stop at 0.05 eV/Å, so either may be a shelf and no true minimum.", "top_above_the_reactants_eV": {"rev-vdW-DF2": 0.39, "r²SCAN+rVV10": 0.37, "optB88-vdW": 0.39, "RPBE": 0.32, "range": "0.07 eV, 19% of their mean size (0.02 eV without RPBE)"}, "reaction_energy_eV": {"rev-vdW-DF2": -0.77, "r²SCAN+rVV10": -0.9, "optB88-vdW": -0.62, "RPBE": -0.62, "range": "0.28 eV, 38% of their mean size (0.28 eV without RPBE)", "signs": "agree"}, "rates": {"about": "By transition-state theory, at kT/h over the highest in free energy of the top and the two sides, with no tunnelling, diffusion or count of equivalent paths. Where two fragments meet, a constant is per site, and is to be multiplied by both coverages. The adsorbate's atoms vibrate harmonically on a rigid slab, with imaginary modes and those under 50 cm⁻¹ raised to that, which understates the entropy of what is loosely bound.", "°C": [200, 300, 400], "forward": {"rev-vdW-DF2_zero_point_change_to_the_top_eV": -0.05, "rev-vdW-DF2_prefactor_over_the_top_at_300_°C_per_s": "9.6e+12", "log10_rate_constant_per_s": {"rev-vdW-DF2": [9.4, 10.1, 10.5], "r²SCAN+rVV10": [9.5, 10.2, 10.6], "optB88-vdW": [9.4, 10.0, 10.5], "RPBE": [10.1, 10.6, 11.0], "range": [0.7, 0.6, 0.5], "range_without_RPBE": [0.1, 0.2, 0.1]}}, "backward": {"rev-vdW-DF2_zero_point_change_to_the_top_eV": 0.05, "rev-vdW-DF2_prefactor_over_the_top_at_300_°C_per_s": "6.2e+12", "log10_rate_constant_per_s": {"rev-vdW-DF2": [0.0, 2.2, 3.8], "r²SCAN+rVV10": [-1.2, 1.2, 2.9], "optB88-vdW": [1.6, 3.5, 4.9], "RPBE": [2.3, 4.1, 5.4], "range": [3.5, 2.9, 2.5], "range_without_RPBE": [2.8, 2.3, 2.0]}}}, "in_rev-vdW-DF2": {"apart": {"CCHCCO*": "C to 4 Ru; C to 1 Ru (×2); C to 2 Ru", "CCHC*": "C to 4 Ru (×2); C to 2 Ru", "CO*": "C to 4 Ru"}, "along_the_path": {"before": {"eV_against_the_top_on_the_structures_mesh": -0.37, "parting_C4–C5_Å": 1.45, "bonded": "C to 4 Ru; C to 1 Ru (×2); C to 2 Ru"}, "top": {"eV_against_the_top_on_the_structures_mesh": 0.0, "parting_C4–C5_Å": 1.78, "bonded": "C to 4 Ru; C to 1 Ru (×2); C to 3 Ru"}, "after": {"eV_against_the_top_on_the_structures_mesh": -0.82, "parting_C4–C5_Å": 3.19, "bonded": "C to 4 Ru; C to 1 Ru; C to 3 Ru; C to 2 Ru"}}, "at_the_top": {"bonds_to_the_slab_Å": {"C1–Ru(s)": [2.08, 2.15, 2.2, 2.31], "C2–Ru(s)": [2.17], "C4–Ru(s)": [2.0, 2.12, 2.34], "C5–Ru(s)": [1.94]}, "own_bonds_Å": {"C1–C2": 1.46, "C2–H3": 1.1, "C2–C4": 1.47, "C4–C5": 1.78, "C5–O6": 1.18}, "bader_charge_e": -1.12, "bader_charges_e": {"C1": -0.56, "C2": -0.06, "H3": 0.08, "C4": -0.38, "C5": 0.86, "O6": -1.07}, "work_function_eV": {"clean": 5.2, "with_it": 5.46}, "d_band_centre_of_the_bonded_atoms_when_clean_eV": -1.38, "largest_move_of_a_slab_atom_Å": 0.21, "wavenumbers_cm-1": "374i 51 166 262 277 337 399 421 447 457 541 655 828 1027 1064 1202 1812 3016", "structure_Å": "C1 0.00 0.00 0.93; C2 0.81 0.89 1.77; H3 0.37 1.53 2.54; C4 2.21 1.03 1.38; C5 3.13 2.37 2.10; O6 3.23 2.48 3.27; Ru(s) 1.03 1.40 -0.33; Ru(s) 1.03 -1.37 -0.25; Ru(s) -1.56 -1.32 0.11; Ru(s) -1.61 1.38 0.02; Ru(s) 3.28 2.75 0.20; Ru(s) 3.31 -0.02 0.07"}}, "run_times": ["a search for a fragment's poses with the learned potential PET-MAD (62 atoms): 445 s on 16 vCPUs (AMD EPYC).", "a search for a step's saddles with the learned potential PET-MAD (62 atoms): 376 s on 16 vCPUs (Intel Xeon).", "rev-vdW-DF2 search for a saddle and its ends in our DFT code, with the learned potential PET-MAD choosing the steps, 2 runs (62 atoms): 277 to 742 s each on 16 vCPUs (AMD EPYC, Intel Xeon).", "rev-vdW-DF2 relaxation of a slab in our DFT code (56 atoms): 27 s on 16 vCPUs (AMD EPYC).", "rev-vdW-DF2 single point on a slab in our DFT code, with a search for lower electronic states, 3 runs (56 to 62 atoms): 19 to 218 s each on 16 vCPUs (AMD EPYC).", "r²SCAN+rVV10 single point on a slab in our DFT code, with a search for lower electronic states, 2 runs (56 to 62 atoms): 115 to 134 s each on 16 vCPUs (AMD EPYC).", "optB88-vdW single point on a slab in our DFT code, with a search for lower electronic states, 2 runs (56 to 62 atoms): 45 to 79 s each on 16 vCPUs (AMD EPYC, Intel Xeon).", "RPBE single point on a slab in our DFT code, with a search for lower electronic states, 2 runs (56 to 62 atoms): 65 to 70 s each on 16 vCPUs (Intel Xeon).", "searches for saddles and their ends with a learned potential, and not DFT (62 atoms): 18 s on one shared H100.", "rev-vdW-DF2 force constants of an adsorbate by finite differences in our DFT code (62 atoms): 312 s on 16 vCPUs (AMD EPYC)."]}